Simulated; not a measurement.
{"formula": "SrNi5Sn2", "space_group": "Immm", "property": "orbital make-up of the electronic states", "method": {"name": "r²SCAN, with Löwdin's projections of the states", "program": "our DFT code", "known_error": "In our tests on 61 crystals, our DFT code and VASP agreed within 0.05 eV on a centre and 1 point on a share nine times in ten, but another choice of orbitals often changes a share by 10 to 60% of itself, and typically moves a centre by 0.1 eV, or by 0.3 for an early metal's d and 0.7 for a metal's p."}, "notes": ["Our DFT code projects the states on free atoms' orbitals, made orthogonal by Löwdin's method, and our own script averages over energy, so counts and shares are approximate.", "A shell's centre is the mean energy of the middle 80% of its filled states, over all its element's atoms, and its marks are the means around their 10% and 90% points. Its count includes its share of the bonds, so a formally empty shell has one too.", "Energies are from the Fermi level, and states are counted down to −12 eV, or −17 for Sn 5s and Sn 5p. A shell may have gaps between its marks, so its centre is a mean and needn't be a level. Weight in a distant band can pull a mark far out, and the centre too.", "Densities of states are of both spins, and are converged to about 5%, except beside narrow peaks and in dips. Those at the Fermi level are averaged over about 0.1 eV, so beside a steep edge they take in its tail.", "The rest of the states lies in shells that aren't named, such as most elements' outer s, or in no orbital, as between the atoms. Most metals' empty p shells aren't projected on, so their neighbours' counts and shares take in part of that weight.", "The empty d shell of Sr is projected on for the shares, and not for the counts.", "The d shell of Sr is wide enough to take in part of the neighbours' states, so its weight at the Fermi level can be too high.", "These states are calculated without spin–orbit coupling, which would split Sn 5p."], "values": {"filled_shells": {"Ni 3d": {"electrons_per_atom": 9.0, "centre_eV": -1.64, "lower_mark_eV": -3.0, "upper_mark_eV": -0.6}, "Sn 5s": {"electrons_per_atom": 1.6, "centre_eV": -7.83, "lower_mark_eV": -9.5, "upper_mark_eV": -3.3}, "Sn 5p": {"electrons_per_atom": 3.1, "centre_eV": -3.24, "lower_mark_eV": -5.5, "upper_mark_eV": -0.9}}, "states_at_the_fermi_level_per_eV_per_atom": 0.87, "mean_states_per_eV_per_atom_in_ranges_from_the_fermi_level": {"−1.5 to 0 eV": 1.9, "−0.3 to 0 eV": 0.81, "0 to 0.3 eV": 0.8, "0 to 1.5 eV": 0.52}, "shares_at_the_fermi_level_percent": {"Ni 3d": 67, "Sn 5p": 16, "Sr 4d": 6, "Sn 5s": 2, "the rest": 9}, "states_at_the_fermi_level_per_eV_per_atom_of_its_element": {"Sr 4d": 0.44, "Ni 3d": 0.93, "Sn 5s": 0.056, "Sn 5p": 0.57}}, "structure": {"cell": {"a": 3.928, "b": 6.614, "c": 10.306}, "sites": [["Sr", "2a", 0, 0, 0], ["Ni", "2d", 0.5, 0, 0.5], ["Ni", "8l", 0, 0.1787, 0.3814], ["Sn", "4j", 0.5, 0, 0.2577]], "relaxed_in": "r²SCAN", "starting_structure": "a calculated one from the Alexandria database"}, "ground_state": {"method": "r²SCAN", "program": "our DFT code", "energy_above_hull_meV_per_atom": 193, "magnetic_order": "none"}, "notes_on_the_results": {"notes": ["Within 1.5 eV of the Fermi level the density of states, per eV and atom and averaged over about 0.1 eV, is highest (3.40) at −1.00 eV. It stays above half of that from −1.33 to −0.48 eV. Within 1.5 eV of the Fermi level it is lowest (0.35) at the upper end of that range."]}, "run_times": {"this_property": ["Our DFT code, r²SCAN single point with density of states, 2 runs (8 atoms, 11×11×11 k-mesh, 19×19×19 k-mesh for the density of states): 34 to 35 s each on 16 vCPUs (AMD EPYC).", "Of these, the runs added for the analysis of the shells (methods run: r²SCAN) used 9.3 vCPU-minutes.", "Of these, the runs added for the analysis of the Fermi level (methods run: r²SCAN) used 9.1 vCPU-minutes.", "A calculation may also rest on runs that weren't added for it."]}}